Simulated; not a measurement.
{"formula": "Zr2Rh3Ir3", "space_group": "Pmmm", "property": "optical response and colour of a metal", "method": {"name": "r²SCAN", "program": "dft", "known_error": "In our tests on 21 metals, its reflectance near 633 nm missed the measured one by 4 percentage points in the median, but by 19 to 28 in copper, TiN and AuAl₂, and in an earlier test by 38 in VN."}, "notes": ["The spectrum is that of independent particles, without local fields or spin–orbit coupling. The free electrons' damping isn't calculated, but taken as 0.1 eV. The transitions between bands are smeared by 0.1 eV, and their lifetimes, which would smooth peaks and dips, are left out.", "A reflectance is a flat surface's at normal incidence, and the colour is that of its mirror reflection in daylight. They and ε are means over polarisations. The film is free-standing and has that mean ε, and the sunlight is AM1.5G. The sphere is far smaller than the wavelength, and a value for a range is a mean over photon energy. The dip is the lowest clear local minimum from 390 to 750 nm, and its place is only rough.", "The lowest plasmon is taken as the first energy at which ε₁ rises through zero with an ε₂ under 2, or under 5 if that zero is sharp. The strongest peak of energy loss can lie far higher. Over 8 eV ε₁ often grazes zero, so the plasmon can be many eV wide, and another zero could have counted. Its energy hasn't been tested against measurement."], "structure": {"cell": {"a": 3.937, "b": 3.954, "c": 7.873}, "sites": [["Zr", "2q", 0, 0, 0.2494], ["Rh", "1b", 0.5, 0, 0], ["Rh", "1d", 0.5, 0, 0.5], ["Rh", "1e", 0, 0.5, 0], ["Ir", "1g", 0, 0.5, 0.5], ["Ir", "2t", 0.5, 0.5, 0.2506]], "relaxed_in": "r²SCAN", "starting_structure": "a calculated one from the Alexandria database"}, "values": {"unscreened_plasma_energy_of_free_electrons_eV": 5.9, "least_unscreened_plasma_energy_over_polarisations_eV": 5.76, "polarisation_of_plasmon_and_onset": "none, as they are those of the mean ε", "lowest_plasmon_eV": 12.94, "interband_onset_eV": null, "reflectance_percent": {"450 nm": 55, "550 nm": 50, "633 nm": 57, "650 nm": 58}, "permittivity_at_633_nm": {"ε1": -2.0, "ε2": 23}, "dip_in_reflectance": {"wavelength_nm": 520, "reflectance_percent": 46}, "interband_ε2": {"0.5 eV": 30, "0.75 eV": 37, "1 eV": 51, "1.25 eV": 46, "1.5 eV": 32, "2 eV": 22, "3 eV": 21, "5 eV": 12}, "plasmonic_quality_−ε1/ε2_at_633_nm": 0.09, "colour_CIELAB": {"L*": 77, "a*": 8, "b*": -2, "C*": 8}, "sunlight_absorbed_by_an_opaque_piece_percent": 37, "daylight_through_a_10_nm_film_percent": 23, "width_of_hyperbolic_range_eV": 0.0, "absorption_of_a_small_sphere_in_water_um2_per_um3": {"400 to 700 nm": 11, "700 to 1350 nm": 3.7}, "mean_interband_ε2_from_800_to_2500_nm": 41}, "ground_state": {"method": "r²SCAN", "program": "dft", "energy_above_hull_meV_per_atom": 0, "magnetic_order": "none"}, "notes_on_the_results": {"notes": ["The free electrons' plasma energy is 5.90 eV (6.0 along a, 5.8 along b and 6.0 along c). The mean ε₁ first rises through zero at 2.22 eV, but with an ε₂ of 18 that is too damped to count as a plasmon. The lowest zero that is sharp, or has little loss, is the plasmon at 12.94 eV.", "Up to 8 eV, the mean ε₂ of the transitions between bands has local peaks of 51 at 1.1 eV and 29 at 3.6 eV. It is already over 1 at 0.3 eV, the lowest energy that is looked at, so no onset is given. A clear window, in which it stays under 1 just above the plasmon, is looked for only where the plasmon lies under 5 eV.", "Between 0.5 and 5 eV, a small sphere of it in water absorbs with its most prominent peak at 2.28 eV, where its cross-section for each volume is 13 μm² per μm³ and ε is −0.26 + 16i for the polarisation that absorbs most. By 5 eV that cross-section has risen further, to 36. The sphere's plasmon needs ε₁ near −3.5 and a small ε₂.", "From 0.80 eV to 1.19 eV, ε₁ is negative for one polarisation and positive for another, and that is the widest of several such stretches. But to count as hyperbolic it has to be larger in size than ε₂ in both, and no such range is 0.05 eV wide. Within that stretch it comes nearest at 0.92 eV, where ε is −3.3 + 51i along a, 11 + 48i along b and −17 + 59i along c."]}, "run_times": {"this_property": ["r²SCAN single point with independent-particle optics (8 atoms, 486 k-points, 143 bands, k·p interpolation between the k-points): 3.5 min on 4 vCPUs (AMD EPYC)."]}}